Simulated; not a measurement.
{"material": "amorphous Ge₃₃Sb₂₄Se₂₄S₁₉", "family": "selector and phase-change alloys", "design": {"base": "Ge", "second": "Sb", "second_percent": 24, "third": "S", "third_percent": 19, "fourth": "Se", "fourth_percent": 24}, "nominal_atomic_percent": {"Ge": 33.0, "S": 19.0, "Sb": 24.0, "Se": 24.0}, "method": "One cell of this glass, which learned potentials quenched from the melt and DFT then relaxed. One cell's values scatter about the glass's. The melts were cooled under a load, which was chosen to bring six trial glasses near their measured densities. So fast a quench leaves more disorder than a real glass has, and the composition may really crystallise or unmix. VASP then calculated the cells in r²SCAN+rVV10 at one k-point, without spin. A cell counts as relaxed if no force is over 0.15 eV/Å. A learned potential proposes how the ions follow a strain or a field, and directions in which it slides are pinned. That can leave one cell's modulus a fifth too high. The moduli are Voigt's averages, an upper bound. Neighbours are counted within 0.4 Å of the sum of their covalent radii but not across four-membered rings, and their means are over the atoms. The mean bond length averages each kind of bond's median. The formation energy is from the elements' crystals and molecules, whose runs had their own cutoff and k-meshes, with no correction. The electrons' responses are plain r²SCAN's. The spectrum is of independent electrons on a finer mesh, with the empty bands raised by HSE06's shift. Tauc's line is fitted where α is 100,000 to 400,000 per cm. The index is at 1550 nm, from that spectrum alone. The index leaves out the defects' absorption, below the Tauc gap or under 0.25 eV in r²SCAN. A nearly gapless cell's index can be a fifth from the others'.", "check_against_measurements": {"summary": "Against measurements on chalcogenide films and glasses, this method's mean error, and its root-mean-square error in a change, were: density 3% low and 4% (32 cases, and 1 with no value); Young's modulus 14% low and 20% (32 cases); index 7% high and 11% (18 cases); dielectric constant κ 4% high and 24% (8 cases, and 2 with no value); Tauc gap 22% low and 29% (27 cases). Over amorphous materials of all sorts, they were 1% high and 2% for 50 bond lengths, and 1% high and 13% for 53 coordination numbers. Between like materials the Tauc gap did no better than predicting no change. There were too few cases to judge dielectric constant κ. No formation energy or thermal conductivity was compared.", "properties": {"density": {"bar": "met", "least_change_taken_as_resolved": "10%"}, "Young's modulus": {"bar": "missed, with an error in a change of 20%, against a bar of 13% and 44% for predicting no change", "least_change_taken_as_resolved": "22%"}, "refractive index": {"bar": "missed, with an error in a change of 11%, against a bar of 3.5% and 22% for predicting no change", "least_change_taken_as_resolved": "13%"}, "mean bond length": {"bar": "missed, with an error in a change of 2.7% among films, against a bar of 2% and 22% for predicting no change", "least_change_taken_as_resolved": "4%"}, "mean coordination number": {"bar": "missed, with an error in a change of 13% (15% among films), against a bar of 10% and 69% for predicting no change", "least_change_taken_as_resolved": "17%"}}, "failed": {"Tauc gap, between like materials": "an error in a change of 29%, against a bar of 9% and 24% for predicting no change"}}, "atoms_in_the_cell": {"Ge": 33, "S": 19, "Sb": 24, "Se": 24}, "density_g_per_cm3": 4.697, "youngs_modulus_gpa": 32.953, "mean_coordination": 2.94, "mean_bond_length_angstrom": 2.522, "formation_energy_ev_per_atom": -0.089, "refractive_index": 4.096, "tauc_gap_ev": 0.536, "bulk_modulus_gpa": 24.209, "shear_modulus_gpa": 12.942, "hse06_gap_between_levels_at_gamma_ev": 0.599, "failures": ["It gave no response to a field. Its ε∞ was very uneven or far too large, as a level in the gap can make it, and is left out."], "structure_from_the_learned_potential": {"cubic_cell_side_angstrom": 14.04, "positions_angstrom": {"Ge": [[2.864, 12.29, 11.207], [9.705, 1.447, 13.241], [1.042, 3.357, 9.241], [4.043, 7.579, 6.768], [4.66, 0.793, 1.785], [11.235, 8.329, 5.916], [8.655, 10.841, 0.134], [7.125, 11.642, 9.162], [1.409, 10.945, 1.911], [3.56, 2.847, 12.283], [6.146, 13.665, 10.104], [7.534, 2.978, 9.288], [6.106, 13.376, 3.233], [10.509, 10.424, 1.745], [2.654, 8.584, 3.603], [11.977, 12.947, 11.974], [10.169, 0.016, 7.353], [12.501, 13.061, 9.493], [10.68, 7.881, 2.154], [1.515, 5.061, 3.491], [3.664, 6.372, 3.399], [1.837, 5.221, 12.716], [0.466, 6.611, 1.858], [13.36, 2.101, 7.981], [12.724, 7.472, 12.55], [5.3, 10.103, 9.378], [8.884, 10.683, 10.593], [5.046, 1.188, 13.467], [7.563, 0.29, 6.767], [2.449, 13.372, 4.081], [12.955, 11.017, 13.144], [1.063, 10.669, 11.886], [2.677, 1.779, 10.225]], "S": [[12.513, 11.4, 1.298], [11.486, 9.439, 12.616], [10.742, 6.53, 11.794], [4.005, 5.044, 12.078], [7.513, 4.184, 3.01], [1.928, 6.927, 0.181], [3.525, 10.067, 2.282], [11.952, 10.192, 4.995], [10.201, 0.45, 1.495], [8.45, 3.191, 7.296], [12.689, 2.893, 2.139], [4.86, 6.082, 5.304], [8.698, 7.14, 1.274], [9.978, 3.835, 0.461], [5.295, 6.759, 1.869], [0.44, 8.586, 2.982], [1.692, 3.132, 13.584], [5.34, 3.248, 9.155], [13.751, 10.775, 10.019]], "Sb": [[5.268, 12.771, 12.479], [6.618, 11.046, 1.882], [8.508, 5.723, 6.931], [11.576, 4.414, 10.899], [7.323, 6.676, 3.333], [14.025, 13.677, 7.234], [7.544, 4.394, 0.567], [0.362, 5.624, 5.86], [10.271, 2.758, 2.679], [12.659, 7.578, 8.044], [9.355, 12.685, 12.388], [0.22, 5.569, 10.551], [9.986, 11.479, 4.152], [12.387, 3.546, 5.955], [1.415, 9.246, 8.908], [4.548, 1.016, 8.394], [12.725, 0.489, 1.468], [7.762, 8.935, 12.384], [7.48, 6.598, 9.514], [9.938, 8.343, 9.38], [1.728, 2.56, 2.621], [11.163, 5.182, 8.013], [2.501, 4.246, 7.19], [3.206, 11.531, 8.654]], "Se": [[7.823, 9.928, 3.889], [2.617, 9.267, 5.885], [1.943, 8.532, 11.362], [3.14, 6.386, 8.587], [1.347, 0.074, 11.188], [4.287, 2.911, 2.793], [10.638, 11.94, 8.485], [8.152, 0.939, 10.313], [9.101, 8.738, 6.87], [8.353, 4.503, 10.883], [7.4, 11.865, 6.844], [11.943, 13.938, 5.67], [4.569, 12.794, 4.999], [7.281, 1.736, 0.228], [2.56, 13.594, 1.699], [11.305, 1.444, 9.13], [12.28, 6.426, 0.902], [7.885, 0.509, 4.29], [12.632, 1.018, 12.931], [0.828, 11.708, 4.267], [5.241, 9.256, 11.617], [1.573, 1.391, 5.011], [10.889, 6.642, 4.215], [5.972, 8.657, 7.571]]}}, "structure_relaxed_by_dft": {"cubic_cell_side_angstrom": 14.037, "positions_angstrom": {"Ge": [[2.912, 12.293, 11.314], [9.853, 1.447, 13.281], [1.028, 3.361, 9.286], [4.031, 7.582, 6.798], [4.644, 0.8, 1.678], [11.279, 8.406, 5.983], [8.638, 10.874, 0.088], [7.298, 11.562, 9.202], [1.329, 10.732, 1.841], [3.623, 2.865, 12.185], [6.187, 13.572, 10.087], [7.479, 2.916, 9.257], [6.1, 13.371, 3.099], [10.46, 10.478, 1.736], [2.693, 8.53, 3.615], [11.863, 13.063, 11.841], [10.203, 0.027, 7.374], [12.733, 12.919, 9.437], [10.633, 7.929, 2.245], [1.465, 5.031, 3.506], [3.648, 6.296, 3.463], [1.83, 5.213, 12.727], [0.409, 6.6, 1.873], [13.35, 2.168, 7.967], [12.672, 7.426, 12.52], [5.35, 10.158, 9.445], [9.192, 10.63, 10.564], [5.134, 1.233, 13.377], [7.558, 0.231, 6.72], [2.455, 13.31, 3.944], [12.817, 11.104, 13.04], [1.021, 10.715, 11.926], [2.657, 1.72, 10.204]], "S": [[12.486, 11.381, 1.232], [11.45, 9.408, 12.564], [10.661, 6.47, 11.834], [3.996, 5.088, 12.044], [7.536, 4.22, 3.121], [1.918, 6.893, 0.232], [3.496, 9.888, 2.127], [11.91, 10.197, 4.86], [10.252, 0.504, 1.524], [8.406, 3.171, 7.243], [12.746, 2.906, 2.183], [4.819, 5.998, 5.382], [8.641, 7.22, 1.344], [10.011, 3.951, 0.626], [5.268, 6.674, 1.935], [0.441, 8.569, 3.034], [1.729, 3.083, 13.499], [5.292, 3.198, 9.108], [13.793, 10.777, 9.96]], "Sb": [[5.363, 12.746, 12.504], [6.616, 11.017, 1.834], [8.29, 5.639, 6.922], [11.43, 4.369, 10.826], [7.306, 6.684, 3.43], [0.039, 13.789, 7.096], [7.579, 4.425, 0.656], [0.399, 5.644, 5.913], [10.323, 2.853, 2.791], [12.728, 7.796, 8.169], [9.188, 12.83, 12.433], [0.137, 5.545, 10.633], [9.924, 11.573, 4.158], [12.323, 3.703, 6.029], [1.564, 9.142, 8.854], [4.536, 0.835, 8.402], [12.767, 0.546, 1.448], [7.846, 8.948, 12.356], [7.166, 6.475, 9.437], [9.82, 8.115, 9.398], [1.73, 2.561, 2.594], [11.064, 5.414, 8.069], [2.51, 4.178, 7.211], [3.266, 11.667, 8.755]], "Se": [[7.804, 9.993, 3.917], [2.741, 9.347, 5.838], [1.866, 8.55, 11.367], [3.022, 6.41, 8.588], [1.387, 0.083, 11.391], [4.286, 2.867, 2.814], [10.753, 11.934, 8.439], [8.172, 0.893, 10.273], [9.127, 8.705, 6.896], [8.244, 4.459, 10.857], [7.388, 11.833, 6.835], [11.938, 13.999, 5.622], [4.577, 12.73, 4.86], [7.317, 1.773, 0.246], [2.584, 13.572, 1.566], [11.322, 1.5, 9.114], [12.248, 6.476, 0.911], [7.908, 0.411, 4.215], [12.627, 1.088, 12.91], [0.802, 11.681, 4.172], [5.299, 9.286, 11.693], [1.616, 1.316, 4.976], [10.884, 6.656, 4.279], [5.954, 8.644, 7.643]]}}, "run_times": ["melt and quench on a learned NEP in LAMMPS, and an anneal on PET-MAD-S 1.6, 6 runs (100 atoms): 1,005 to 1,150 s each on 4 vCPUs (AMD EPYC).", "r²SCAN+rVV10 relaxation in VASP, 6 runs (100 atoms): 469 to 4,656 s each on 16 vCPUs (AMD EPYC).", "r²SCAN response to a field in VASP, 4 runs (100 atoms): 1,561 to 2,474 s each on 16 vCPUs (AMD EPYC, Intel Xeon).", "r²SCAN+rVV10 force constants in VASP, 4 runs (100 atoms): 539 to 1,041 s each on 16 vCPUs (AMD EPYC).", "r²SCAN+rVV10 elastic constants in VASP, 6 runs (100 atoms): 729 to 1,023 s each on 16 vCPUs (AMD EPYC, Intel Xeon).", "HSE06 levels in VASP, 4 runs (100 atoms): 172 to 240 s each on 16 vCPUs (AMD EPYC).", "r²SCAN optical spectrum in VASP, 4 runs (100 atoms): 357 to 687 s each on 16 vCPUs (AMD EPYC, Intel Xeon)."]}